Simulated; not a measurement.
{"material": "HfSi₂ on c-BN(110)", "family": "contacts to nitride semiconductors", "design": {"semiconductor": "c-BN", "face": "(110)", "contact": "HfSi2"}, "name": "HfSi₂ on c-BN(110)", "semiconductor": "c-BN", "semiconductor_face": "(110)", "contact": "HfSi2", "contact_structure": "C49", "contact_space_group": "Cmcm", "spin": "none, so any magnetic order is left out", "terminating_element": null, "segregated_element": null, "method": "Periodic cells of alternating semiconductor and contact, each with two interfaces and its own orientation of the contact, which takes the strain. The learned potential PET-MAD chose each cell's endings and arrangement. Our DFT code then relaxed all but the semiconductor's middle in r²SCAN (PAW, 480 eV). A barrier joins r²SCAN's Fermi level to the bulk's HSE06 band edges through the electrostatic potential in that middle, with spin–orbit coupling in the valence edge. It and the interface energy are means of the cell's two interfaces. The interface energy is against the bulk semiconductor and the strained contact, whose strain energy is the learned potential's, at the chemical potentials given, which are in the middle of any range that is left free, and against the pure element for any added atoms. That with no reservoir has each cell at the potentials that favour it least, of those that the two crystals allow. A relaxation has settled once its forces are under 0.12 eV/Å and the next step promises under 0.03 eV, or once they are under 0.35 eV/Å and two steps have gained under 0.03 eV.", "check_against_measurements": {"summary": "This method failed its comparison with measurements on such contacts. Against published electron barriers of 13 contacts on GaN and AlN, it was 1.16 eV off (root mean square), though studies of n-type and p-type layers differ by more than that among themselves. Within one study, the difference between two contacts was 1.00 eV off, which is worse than the 0.42 eV of predicting none. AlGaN₂, BN, most compounds and interface energies are unchecked. That comparison came before the search was made to favour stoichiometric faces, and a rerun of most of its cases was still worse than predicting none. The calculated gaps of GaN and AlN are 3.15 and 5.61 eV, against a measured 3.43 (Liu et al., MRS Proceedings) and 6.02 (Physical Review B 82, 075208, 2010). So these values are this method's, and aren't known to be a real contact's.", "properties": {}}, "notes": ["every interface is clean and at 0 K; the search lets the outer 3 to 4 Å of each crystal mix, which for a reactive metal can take up most or all of the contact, as that may be only 11 Å thick", "the search is short and can miss the lowest arrangement, and the barriers have no image lowering or band bending", "the k-mesh is shifted to leave out the zone's centre, so states at a band's very edge aren't sampled; a negative barrier means that the Fermi level lies in the band, and its size is rough", "VASP supplied the band edges' small steps from the k-mesh to the true extrema, and the spin–orbit shift", "in choosing the cells, any more or less N than a stoichiometric face has was priced at whichever end of the semiconductor's range of chemical potentials favours it least"], "electron_barrier_eV": 2.63, "hole_barrier_eV": 3.15, "hse06_band_gap_eV": 5.78, "interface_energy_J_per_m2": 2.69, "interface_energy_with_no_reservoir_J_per_m2": 3.17, "values_are": "means over the cells", "cells_without_a_result": 0, "barrier_standard_error_eV": 0.19, "barrier_standard_error_is": "from the 0.27 eV by which such a contact's cells usually scatter", "chemical_potentials_against_the_elements_eV": {"B": -1.32, "N": -1.32, "Hf": -0.84, "Si": -0.42}, "cells": [{"contact_face": "(010)", "contact_strains_percent": [4.9, -0.8], "area_angstrom2": 55.4, "formula": "B96Hf24N96Si40", "electron_barrier_eV": 2.67, "hole_barrier_eV": 3.11, "interface_energy_J_per_m2": 2.61, "k_mesh": [4, 4, 1], "largest_force_eV_per_angstrom": 0.135, "relaxation_settled": true, "thickest_mixed_layer_angstrom": 0.0, "contact_atoms": 64, "contact_atoms_over_3.6_angstrom_from_the_semiconductors": 48, "structure_from_the_learned_potential": {"lattice_angstrom": [[0.0, 7.227, 0.0], [-7.665, 0.0, 0.0], [1.277, 0.009, 40.302]], "species": ["Hf", "Hf", "Hf", "Hf", "Si", "Si", "Si", "Si", "Si", "Si", "Si", "Si", "Hf", "Hf", "Hf", "Hf", "N", "N", "N", "N", "N", "N", "B", "B", "B", "B", "B", "B", "N", "N", "N", "N", "B", "B", "B", "B", "B", "B", "N", "N", "N", "N", "N", "N", "N", "N", "B", "B", "B", "B", "B", "B", "B", "N", "N", "N", "N", "B", "B", "B", "B", "B", "N", "N", "N", "N", "B", "B", "B", "N", "N", "B", "N", "B", "N", "B", "N", "N", "N", "N", "N", "N", "B", "B", "B", "B", "B", "B", "N", "N", "N", "N", "N", "N", "B", "B", "B", "B", "B", "B", "N", "N", "N", "N", "N", "N", "B", "B", "B", "B", "B", "B", "N", "N", "N", "N", "N", "N", "B", "B", "B", "B", "B", "B", "N", "N", "N", "N", "N", "N", "B", "B", "B", "B", "B", "B", "N", "N", "N", "N", "N", "N", "B", "B", "B", "B", "B", "B", "B", "B", "N", "N", "N", "B", "B", "B", "N", "N", "B", "N", "N", "N", "B", "B", "B", "B", "N", "B", "N", "N", "B", "N", "B", "B", "B", "B", "B", "B", "N", "N", "N", "N", "N", "N", "N", "N", "B", "B", "B", "B", "B", "B", "N", "N", "N", "N", "B", "B", "B", "B", "B", "B", "N", "N", "N", "N", "N", "N", "Hf", "Hf", "Hf", "Hf", "Si", "Si", "Si", "Si", "Si", "Si", "Si", "Si", "Hf", "Hf", "Hf", "Hf", "Si", "Si", "Si", "Si", "Si", "Si", "Si", "Si", "Hf", "Hf", "Hf", "Hf", "Si", "Si", "Si", "Si", "Si", "Si", "Si", "Si", "Hf", "Hf", "Hf", "Hf", "Si", "Si", "Si", "Si", "Si", "Si", "Si", "Si"], "cartesian_positions_angstrom": [[-2.555, 1.136, -14.533], [-2.555, 4.749, -14.533], [-6.385, 4.752, -14.488], [-6.384, 1.139, -14.488], [-0.634, 6.556, -13.788], [-0.634, 2.942, -13.787], [-4.473, 6.555, -13.776], [-4.474, 2.941, -13.774], [-0.629, 4.751, -12.19], [-4.469, 4.747, -12.179], [-0.625, 1.135, -12.19], [-4.472, 1.137, -12.173], [-2.548, 6.537, -11.75], [-2.549, 2.92, -11.748], [-6.384, 6.583, -11.468], [-6.389, 2.979, -11.466], [-2.552, 6.269, -9.572], [-2.552, 2.656, -9.567], [-5.145, 2.647, -9.537], [-7.624, 6.26, -9.538], [-7.635, 2.652, -9.529], [-5.141, 6.264, -9.524], [-1.255, 1.929, -9.426], [-3.85, 5.542, -9.426], [-3.853, 1.932, -9.414], [-1.252, 5.544, -9.412], [-6.384, 5.435, -9.392], [-6.39, 1.83, -9.388], [-3.839, 4.486, -8.345], [-1.267, 0.871, -8.344], [-3.841, 0.868, -8.332], [-1.271, 4.484, -8.331], [-2.556, 0.001, -8.297], [-2.552, 3.62, -8.296], [-5.121, 3.584, -8.288], [-7.652, -0.035, -8.287], [-5.122, -0.025, -8.276], [-7.656, 3.589, -8.279], [-6.39, 4.454, -8.258], [-6.39, 0.838, -8.26], [-2.559, 6.309, -7.026], [-2.554, 2.701, -7.024], [-0.007, 6.296, -7.012], [-5.106, 2.686, -7.007], [-5.103, 6.3, -7.008], [-0.005, 2.684, -7.008], [-3.835, 5.41, -6.996], [-1.278, 1.803, -6.997], [-1.28, 5.417, -6.994], [-3.831, 1.805, -6.993], [-6.386, 5.405, -6.979], [-6.387, 1.788, -6.978], [-2.554, -0.008, -5.729], [-1.273, 4.513, -5.749], [-1.282, 0.896, -5.751], [-3.832, 4.51, -5.747], [-3.829, 0.896, -5.748], [-2.552, 3.616, -5.727], [-5.106, -0.011, -5.723], [-7.667, -0.01, -5.73], [-5.109, 3.61, -5.726], [-7.663, 3.603, -5.722], [-6.387, 0.888, -5.735], [-6.388, 4.505, -5.739], [-2.553, 2.71, -4.47], [-2.555, 6.324, -4.467], [-3.827, 5.419, -4.453], [-1.279, 5.42, -4.449], [-6.382, 1.805, -4.452], [-7.664, 6.32, -4.47], [-5.105, 2.709, -4.47], [-3.828, 1.81, -4.452], [-5.105, 6.319, -4.463], [-1.278, 1.808, -4.455], [-7.664, 2.703, -4.465], [-6.383, 5.414, -4.453], [-1.278, 4.517, -3.194], [-1.278, 0.903, -3.194], [-6.387, 4.517, -3.194], [-6.387, 0.903, -3.194], [-3.832, 4.517, -3.194], [-3.832, 0.903, -3.194], [0.0, 0.0, -3.194], [0.0, 3.613, -3.194], [-5.11, 0.0, -3.194], [-5.11, 3.613, -3.194], [-2.555, 0.0, -3.194], [-2.555, 3.613, -3.194], [0.0, 6.323, -1.916], [0.0, 2.71, -1.916], [-5.11, 6.323, -1.916], [-5.11, 2.71, -1.916], [-2.555, 6.323, -1.916], [-2.555, 2.71, -1.916], [-6.387, 1.807, -1.916], [-6.387, 5.42, -1.916], [-3.832, 1.807, -1.916], [-3.832, 5.42, -1.916], [-1.278, 1.807, -1.916], [-1.278, 5.42, -1.916], [-6.387, 0.903, -0.639], [-6.387, 4.517, -0.639], [-3.832, 0.903, -0.639], [-3.832, 4.517, -0.639], [-1.278, 0.903, -0.639], [-1.278, 4.517, -0.639], [-5.11, 3.613, -0.639], [-5.11, 7.227, -0.639], [-2.555, 3.613, -0.639], [-2.555, 7.227, -0.639], [0.0, 3.613, -0.639], [0.0, 7.227, -0.639], [-5.11, 2.71, 0.639], [-5.11, 6.323, 0.639], [-2.555, 2.71, 0.639], [-2.555, 6.323, 0.639], [-7.665, 2.71, 0.639], [-7.665, 6.323, 0.639], [-3.832, 5.42, 0.639], [-3.832, 1.807, 0.639], [-1.278, 5.42, 0.639], [-1.278, 1.807, 0.639], [-6.387, 5.42, 0.639], [-6.387, 1.807, 0.639], [-3.832, 4.517, 1.916], [-3.832, 0.903, 1.916], [-1.278, 4.517, 1.916], [-1.278, 0.903, 1.916], [-6.387, 4.517, 1.916], [-6.387, 0.903, 1.916], [-2.555, 0.0, 1.916], [-2.555, 3.613, 1.916], [0.0, 0.0, 1.916], [0.0, 3.613, 1.916], [-5.11, 0.0, 1.916], [-5.11, 3.613, 1.916], [-2.555, 6.323, 3.194], [-2.555, 2.71, 3.194], [0.0, 6.323, 3.194], [0.0, 2.71, 3.194], [-5.11, 6.323, 3.194], [-5.11, 2.71, 3.194], [-1.278, 1.807, 3.194], [-1.278, 5.42, 3.194], [-6.387, 1.807, 3.194], [-6.387, 5.42, 3.194], [-3.832, 1.807, 3.194], [-3.832, 5.42, 3.194], [-5.105, 3.606, 4.454], [-5.105, -0.002, 4.451], [-6.385, 4.511, 4.469], [-6.388, 0.898, 4.465], [-1.275, 4.513, 4.47], [0.002, 3.611, 4.456], [-2.552, 0.0, 4.46], [-2.554, 3.615, 4.457], [-3.83, 0.903, 4.465], [-3.832, 4.516, 4.466], [0.005, -0.005, 4.451], [-1.27, 0.897, 4.468], [-5.108, 6.314, 5.735], [-5.108, 2.7, 5.743], [-6.386, 5.413, 5.729], [-6.382, 1.796, 5.727], [-3.834, 1.792, 5.73], [-3.833, 5.408, 5.731], [-2.557, 6.314, 5.755], [-1.278, 5.417, 5.732], [-2.558, 2.698, 5.749], [0.001, 2.699, 5.752], [-1.278, 1.799, 5.731], [-7.667, 6.318, 5.747], [-5.108, -0.019, 6.981], [-5.109, 3.592, 6.989], [-2.559, -0.005, 6.999], [0.002, 3.611, 6.996], [-2.553, 3.609, 6.993], [-7.659, 0.0, 6.989], [-6.389, 4.493, 7.015], [-6.388, 0.883, 7.015], [-3.83, 0.88, 7.017], [-3.829, 4.49, 7.017], [-1.279, 0.888, 7.031], [-1.277, 4.507, 7.032], [-5.11, 6.266, 8.266], [-5.106, 2.655, 8.276], [-6.374, 5.398, 8.288], [-3.846, 5.397, 8.288], [-3.846, 1.783, 8.286], [-6.371, 1.787, 8.288], [-1.282, 1.818, 8.295], [-1.274, 5.433, 8.298], [-2.562, 6.289, 8.342], [-7.66, 2.678, 8.34], [-7.656, 6.295, 8.33], [-2.568, 2.68, 8.337], [-5.109, 3.647, 9.401], [-5.107, 0.024, 9.4], [-7.641, 0.127, 9.412], [-7.641, 3.741, 9.419], [-2.58, 0.131, 9.413], [-2.577, 3.746, 9.413], [-6.356, 4.464, 9.54], [-3.864, 4.468, 9.543], [-3.866, 0.854, 9.538], [-6.352, 0.846, 9.535], [-1.275, 4.47, 9.57], [-1.277, 0.853, 9.569], [-5.114, 4.805, 11.48], [-5.114, 1.171, 11.479], [-1.28, 4.74, 11.758], [-1.28, 1.134, 11.758], [-3.204, 2.956, 12.19], [-7.02, 2.957, 12.199], [-3.197, 6.569, 12.196], [-7.028, 6.571, 12.204], [-3.201, 4.76, 13.791], [-3.2, 1.149, 13.791], [-7.027, 4.761, 13.799], [-7.028, 1.15, 13.799], [-5.113, 2.959, 14.502], [-5.113, 6.572, 14.502], [-1.282, 6.569, 14.549], [-1.282, 2.956, 14.549], [-7.023, 2.957, 16.581], [-3.208, 2.957, 16.581], [-7.023, 6.57, 16.581], [-3.208, 6.57, 16.581], [-5.112, 4.765, 16.608], [-1.28, 4.763, 16.614], [-5.112, 1.151, 16.608], [-1.28, 1.15, 16.614], [-7.024, 4.761, 18.678], [-3.201, 4.76, 18.678], [-7.024, 1.147, 18.678], [-3.201, 1.147, 18.678], [-5.112, 2.954, 19.379], [-1.28, 2.954, 19.374], [-5.112, 6.567, 19.379], [-1.28, 6.567, 19.374], [-5.111, 4.76, 20.948], [-1.278, 4.76, 20.946], [-5.111, 1.146, 20.948], [-1.278, 1.146, 20.946], [-3.198, 2.952, 21.639], [-7.025, 2.953, 21.639], [-3.198, 6.566, 21.639], [-7.025, 6.566, 21.64], [-5.112, 2.956, 23.706], [-1.281, 2.954, 23.701], [-5.112, 6.569, 23.707], [-1.281, 6.568, 23.702], [-3.202, 4.76, 23.735], [-7.018, 4.76, 23.735], [-3.202, 1.147, 23.734], [-7.018, 1.147, 23.735]]}, "structure_relaxed_in_r2scan": {"lattice_angstrom": [[0.0, 7.227, 0.0], [-7.665, 0.0, 0.0], [1.274, -0.02, 40.266]], "species": ["Hf", "Hf", "Hf", "Hf", "Si", "Si", "Si", "Si", "Si", "Si", "Si", "Si", "Hf", "Hf", "Hf", "Hf", "N", "N", "N", "N", "N", "N", "B", "B", "B", "B", "B", "B", "N", "N", "N", "N", "B", "B", "B", "B", "B", "B", "N", "N", "N", "N", "N", "N", "N", "N", "B", "B", "B", "B", "B", "B", "B", "N", "N", "N", "N", "B", "B", "B", "B", "B", "N", "N", "N", "N", "B", "B", "B", "N", "N", "B", "N", "B", "N", "B", "N", "N", "N", "N", "N", "N", "B", "B", "B", "B", "B", "B", "N", "N", "N", "N", "N", "N", "B", "B", "B", "B", "B", "B", "N", "N", "N", "N", "N", "N", "B", "B", "B", "B", "B", "B", "N", "N", "N", "N", "N", "N", "B", "B", "B", "B", "B", "B", "N", "N", "N", "N", "N", "N", "B", "B", "B", "B", "B", "B", "N", "N", "N", "N", "N", "N", "B", "B", "B", "B", "B", "B", "B", "B", "N", "N", "N", "B", "B", "B", "N", "N", "B", "N", "N", "N", "B", "B", "B", "B", "N", "B", "N", "N", "B", "N", "B", "B", "B", "B", "B", "B", "N", "N", "N", "N", "N", "N", "N", "N", "B", "B", "B", "B", "B", "B", "N", "N", "N", "N", "B", "B", "B", "B", "B", "B", "N", "N", "N", "N", "N", "N", "Hf", "Hf", "Hf", "Hf", "Si", "Si", "Si", "Si", "Si", "Si", "Si", "Si", "Hf", "Hf", "Hf", "Hf", "Si", "Si", "Si", "Si", "Si", "Si", "Si", "Si", "Hf", "Hf", "Hf", "Hf", "Si", "Si", "Si", "Si", "Si", "Si", "Si", "Si", "Hf", "Hf", "Hf", "Hf", "Si", "Si", "Si", "Si", "Si", "Si", "Si", "Si"], "cartesian_positions_angstrom": [[-2.553, 1.278, -14.464], [-2.553, 4.891, -14.462], [-6.385, 4.875, -14.481], [-6.386, 1.262, -14.482], [-0.64, 6.692, -13.732], [-0.641, 3.077, -13.732], [-4.465, 6.692, -13.734], [-4.465, 3.077, -13.734], [-0.619, 4.882, -12.125], [-4.488, 4.882, -12.127], [-0.612, 1.269, -12.122], [-4.495, 1.269, -12.124], [-2.554, 6.652, -11.659], [-2.554, 3.031, -11.658], [-6.386, 6.734, -11.475], [-6.386, 3.127, -11.474], [-2.554, 6.33, -9.517], [-2.554, 2.718, -9.516], [-5.134, 2.678, -9.547], [-7.638, 6.292, -9.548], [-7.637, 2.677, -9.547], [-5.135, 6.29, -9.548], [-1.266, 1.943, -9.465], [-3.842, 5.557, -9.461], [-3.842, 1.943, -9.465], [-1.265, 5.558, -9.463], [-6.387, 5.425, -9.493], [-6.386, 1.813, -9.491], [-3.834, 4.521, -8.33], [-1.274, 0.909, -8.33], [-3.835, 0.907, -8.332], [-1.273, 4.522, -8.331], [-2.554, 0.041, -8.308], [-2.553, 3.654, -8.308], [-5.12, 3.613, -8.323], [-7.654, 0.0, -8.323], [-5.12, -0.002, -8.323], [-7.654, 3.611, -8.322], [-6.388, 4.486, -8.296], [-6.386, 0.873, -8.296], [-2.554, 6.338, -7.02], [-2.557, 2.724, -7.02], [-0.001, 6.324, -7.021], [-5.108, 2.711, -7.021], [-5.108, 6.323, -7.02], [-0.0, 2.71, -7.019], [-3.834, 5.434, -7.019], [-1.275, 1.822, -7.019], [-1.275, 5.434, -7.02], [-3.835, 1.819, -7.02], [-6.387, 5.416, -7.019], [-6.386, 1.804, -7.019], [-2.555, 0.004, -5.745], [-1.278, 4.519, -5.752], [-1.277, 0.906, -5.752], [-3.832, 4.518, -5.752], [-3.833, 0.905, -5.753], [-2.555, 3.616, -5.745], [-5.11, -0.002, -5.747], [-7.664, -0.002, -5.748], [-5.109, 3.611, -5.748], [-7.665, 3.612, -5.747], [-6.387, 0.901, -5.746], [-6.386, 4.513, -5.746], [-2.556, 2.71, -4.468], [-2.554, 6.324, -4.469], [-3.831, 5.421, -4.47], [-1.277, 5.42, -4.471], [-6.387, 1.805, -4.47], [-7.666, 6.324, -4.469], [-5.109, 2.71, -4.468], [-3.832, 1.806, -4.471], [-5.11, 6.322, -4.468], [-1.277, 1.807, -4.471], [-7.665, 2.71, -4.469], [-6.388, 5.418, -4.47], [-1.278, 4.517, -3.194], [-1.278, 0.903, -3.194], [-6.387, 4.517, -3.194], [-6.387, 0.903, -3.194], [-3.832, 4.517, -3.194], [-3.832, 0.903, -3.194], [0.0, 0.0, -3.194], [0.0, 3.613, -3.194], [-5.11, 0.0, -3.194], [-5.11, 3.613, -3.194], [-2.555, 0.0, -3.194], [-2.555, 3.613, -3.194], [0.0, 6.323, -1.916], [0.0, 2.71, -1.916], [-5.11, 6.323, -1.916], [-5.11, 2.71, -1.916], [-2.555, 6.323, -1.916], [-2.555, 2.71, -1.916], [-6.387, 1.807, -1.916], [-6.387, 5.42, -1.916], [-3.832, 1.807, -1.916], [-3.832, 5.42, -1.916], [-1.278, 1.807, -1.916], [-1.278, 5.42, -1.916], [-6.387, 0.903, -0.639], [-6.387, 4.517, -0.639], [-3.832, 0.903, -0.639], [-3.832, 4.517, -0.639], [-1.278, 0.903, -0.639], [-1.278, 4.517, -0.639], [-5.11, 3.613, -0.639], [-5.11, 7.227, -0.639], [-2.555, 3.613, -0.639], [-2.555, 7.227, -0.639], [0.0, 3.613, -0.639], [0.0, 7.227, -0.639], [-5.11, 2.71, 0.639], [-5.11, 6.323, 0.639], [-2.555, 2.71, 0.639], [-2.555, 6.323, 0.639], [-7.665, 2.71, 0.639], [-7.665, 6.323, 0.639], [-3.832, 5.42, 0.639], [-3.832, 1.807, 0.639], [-1.278, 5.42, 0.639], [-1.278, 1.807, 0.639], [-6.387, 5.42, 0.639], [-6.387, 1.807, 0.639], [-3.832, 4.517, 1.916], [-3.832, 0.903, 1.916], [-1.278, 4.517, 1.916], [-1.278, 0.903, 1.916], [-6.387, 4.517, 1.916], [-6.387, 0.903, 1.916], [-2.555, 0.0, 1.916], [-2.555, 3.613, 1.916], [0.0, 0.0, 1.916], [0.0, 3.613, 1.916], [-5.11, 0.0, 1.916], [-5.11, 3.613, 1.916], [-2.555, 6.323, 3.194], [-2.555, 2.71, 3.194], [0.0, 6.323, 3.194], [0.0, 2.71, 3.194], [-5.11, 6.323, 3.194], [-5.11, 2.71, 3.194], [-1.278, 1.807, 3.194], [-1.278, 5.42, 3.194], [-6.387, 1.807, 3.194], [-6.387, 5.42, 3.194], [-3.832, 1.807, 3.194], [-3.832, 5.42, 3.194], [-5.108, 3.612, 4.469], [-5.109, 0.001, 4.467], [-6.387, 4.514, 4.468], [-6.388, 0.904, 4.47], [-1.278, 4.519, 4.471], [-0.001, 3.614, 4.47], [-2.554, 0.001, 4.47], [-2.556, 3.616, 4.469], [-3.831, 0.904, 4.47], [-3.833, 4.519, 4.471], [0.0, 0.002, 4.469], [-1.277, 0.905, 4.47], [-5.112, 6.325, 5.744], [-5.109, 2.71, 5.746], [-6.387, 5.419, 5.745], [-6.387, 1.808, 5.748], [-3.831, 1.809, 5.746], [-3.833, 5.423, 5.747], [-2.555, 6.329, 5.753], [-1.277, 5.427, 5.745], [-2.554, 2.717, 5.753], [0.0, 2.714, 5.753], [-1.278, 1.814, 5.744], [-7.663, 6.328, 5.752], [-5.108, -0.001, 7.018], [-5.108, 3.613, 7.018], [-2.559, 0.02, 7.018], [0.002, 3.631, 7.019], [-2.558, 3.632, 7.02], [-7.663, 0.018, 7.017], [-6.388, 4.518, 7.018], [-6.387, 0.905, 7.02], [-3.832, 0.91, 7.02], [-3.831, 4.522, 7.02], [-1.278, 0.92, 7.02], [-1.278, 4.534, 7.02], [-5.11, 6.294, 8.294], [-5.111, 2.681, 8.295], [-6.375, 5.419, 8.321], [-3.842, 5.422, 8.323], [-3.842, 1.809, 8.324], [-6.378, 1.808, 8.322], [-1.278, 1.851, 8.307], [-1.275, 5.465, 8.307], [-2.557, 6.33, 8.328], [-7.662, 2.718, 8.33], [-7.658, 6.331, 8.327], [-2.557, 2.718, 8.331], [-5.109, 3.621, 9.489], [-5.109, 0.006, 9.492], [-7.653, 0.14, 9.458], [-7.654, 3.752, 9.465], [-2.566, 0.14, 9.458], [-2.565, 3.752, 9.466], [-6.359, 4.484, 9.545], [-3.86, 4.485, 9.546], [-3.858, 0.872, 9.547], [-6.362, 0.872, 9.546], [-1.277, 4.528, 9.515], [-1.277, 0.912, 9.516], [-5.11, 4.934, 11.473], [-5.11, 1.306, 11.476], [-1.278, 4.826, 11.658], [-1.278, 1.231, 11.658], [-3.222, 3.069, 12.122], [-6.999, 3.069, 12.121], [-3.208, 6.683, 12.127], [-7.013, 6.683, 12.127], [-3.19, 4.874, 13.733], [-3.191, 1.264, 13.734], [-7.031, 4.874, 13.733], [-7.03, 1.264, 13.733], [-5.111, 3.057, 14.484], [-5.111, 6.67, 14.482], [-1.278, 6.686, 14.464], [-1.278, 3.073, 14.466], [-7.022, 3.064, 16.531], [-3.2, 3.064, 16.531], [-7.022, 6.677, 16.53], [-3.199, 6.677, 16.53], [-5.111, 4.874, 16.56], [-1.278, 4.873, 16.55], [-5.111, 1.26, 16.561], [-1.278, 1.26, 16.55], [-7.029, 4.866, 18.654], [-3.193, 4.866, 18.654], [-7.029, 1.252, 18.654], [-3.193, 1.252, 18.654], [-5.111, 3.058, 19.344], [-1.278, 3.058, 19.346], [-5.111, 6.671, 19.345], [-1.278, 6.671, 19.346], [-5.111, 4.864, 20.926], [-1.278, 4.864, 20.922], [-5.111, 1.25, 20.926], [-1.278, 1.25, 20.922], [-3.192, 3.057, 21.614], [-7.029, 3.057, 21.614], [-3.193, 6.67, 21.614], [-7.029, 6.67, 21.614], [-5.111, 3.062, 23.707], [-1.278, 3.061, 23.717], [-5.111, 6.674, 23.708], [-1.278, 6.674, 23.718], [-3.2, 4.865, 23.737], [-7.022, 4.865, 23.737], [-3.2, 1.252, 23.737], [-7.022, 1.251, 23.737]]}}, {"contact_face": "(010)", "contact_strains_percent": [5.2, -1.1], "area_angstrom2": 55.4, "formula": "B96Hf24N96Si40", "electron_barrier_eV": 2.59, "hole_barrier_eV": 3.19, "interface_energy_J_per_m2": 2.76, "k_mesh": [4, 4, 1], "largest_force_eV_per_angstrom": 0.143, "relaxation_settled": true, "thickest_mixed_layer_angstrom": 0.0, "contact_atoms": 64, "contact_atoms_over_3.6_angstrom_from_the_semiconductors": 48, "structure_from_the_learned_potential": {"lattice_angstrom": [[0.0, 7.227, 0.0], [-7.665, 0.0, 0.0], [-3.185, 1.831, 40.418]], "species": ["Hf", "Hf", "Hf", "Hf", "Si", "Si", "Si", "Si", "Si", "Si", "Si", "Si", "Hf", "Hf", "Hf", "Hf", "N", "N", "N", "N", "N", "N", "B", "B", "B", "B", "B", "B", "N", "N", "N", "N", "B", "B", "B", "B", "B", "B", "N", "N", "N", "N", "N", "N", "N", "N", "B", "B", "B", "B", "B", "B", "N", "B", "B", "N", "N", "B", "B", "B", "N", "B", "N", "N", "N", "N", "N", "N", "B", "B", "B", "N", "N", "B", "B", "B", "N", "N", "N", "N", "N", "N", "B", "B", "B", "B", "B", "B", "N", "N", "N", "N", "N", "N", "B", "B", "B", "B", "B", "B", "N", "N", "N", "N", "N", "N", "B", "B", "B", "B", "B", "B", "N", "N", "N", "N", "N", "N", "B", "B", "B", "B", "B", "B", "N", "N", "N", "N", "N", "N", "B", "B", "B", "B", "B", "B", "N", "N", "N", "N", "N", "N", "B", "B", "B", "B", "B", "B", "B", "B", "B", "B", "B", "N", "N", "B", "N", "N", "N", "N", "N", "N", "B", "B", "B", "N", "B", "N", "B", "B", "N", "N", "B", "B", "B", "B", "B", "B", "N", "N", "N", "N", "N", "N", "N", "N", "B", "B", "B", "B", "B", "B", "N", "N", "N", "N", "B", "B", "B", "B", "B", "B", "N", "N", "N", "N", "N", "N", "Hf", "Hf", "Hf", "Hf", "Si", "Si", "Si", "Si", "Si", "Si", "Si", "Si", "Hf", "Hf", "Hf", "Hf", "Si", "Si", "Si", "Si", "Si", "Si", "Si", "Si", "Hf", "Hf", "Hf", "Hf", "Si", "Si", "Si", "Si", "Si", "Si", "Si", "Si", "Hf", "Hf", "Hf", "Hf", "Si", "Si", "Si", "Si", "Si", "Si", "Si", "Si"], "cartesian_positions_angstrom": [[-4.501, 2.949, -14.549], [-4.5, 6.562, -14.549], [-0.616, 2.949, -14.549], [-0.616, 6.562, -14.548], [-2.56, 1.141, -13.865], [-2.56, 4.755, -13.864], [-6.39, 1.152, -13.733], [-6.39, 4.765, -13.732], [-4.457, 1.139, -12.258], [-0.658, 1.139, -12.26], [-0.657, 4.752, -12.261], [-4.457, 4.753, -12.255], [-2.556, 6.546, -11.768], [-2.558, 2.933, -11.77], [-6.391, 2.979, -11.489], [-6.389, 6.594, -11.492], [-2.567, 2.645, -9.591], [-2.547, 6.264, -9.588], [-5.149, 2.646, -9.55], [-7.634, 2.643, -9.551], [-5.142, 6.266, -9.554], [-7.627, 6.258, -9.554], [-1.251, 5.534, -9.438], [-3.862, 1.921, -9.448], [-3.85, 5.541, -9.421], [-1.264, 1.928, -9.435], [-6.391, 1.82, -9.406], [-6.382, 5.436, -9.409], [-1.27, 4.477, -8.356], [-3.839, 0.874, -8.362], [-3.843, 4.472, -8.342], [-1.267, 0.871, -8.354], [-2.555, 3.606, -8.314], [-2.552, 0.002, -8.314], [-5.124, 3.582, -8.292], [-7.647, 3.585, -8.295], [-5.121, -0.027, -8.292], [-7.653, -0.029, -8.298], [-6.383, 4.455, -8.28], [-6.389, 0.84, -8.273], [-2.552, 2.694, -7.034], [-2.557, 6.314, -7.037], [-5.107, 6.301, -7.019], [0.0, 6.301, -7.021], [-5.105, 2.684, -7.02], [-0.003, 2.685, -7.018], [-3.836, 5.411, -6.996], [-1.277, 5.408, -7.0], [-3.834, 1.795, -7.003], [-1.274, 1.794, -6.999], [-6.384, 1.785, -6.986], [-6.383, 5.395, -6.989], [-3.829, 4.507, -5.751], [-2.557, -0.002, -5.737], [-2.554, 3.607, -5.733], [-3.832, 0.895, -5.757], [-1.281, 0.89, -5.757], [-5.108, -0.011, -5.727], [-5.112, 3.604, -5.73], [0.0, 3.602, -5.727], [-1.278, 4.505, -5.754], [-7.666, -0.008, -5.729], [-6.388, 0.891, -5.744], [-6.393, 4.51, -5.74], [-2.553, 2.709, -4.469], [-2.558, 6.322, -4.476], [-5.112, 2.711, -4.464], [-5.107, 6.319, -4.463], [-3.833, 5.417, -4.457], [-3.834, 1.81, -4.464], [-1.275, 1.805, -4.465], [-0.006, 2.713, -4.466], [0.0, 6.322, -4.469], [-6.386, 5.416, -4.452], [-1.276, 5.419, -4.461], [-6.392, 1.808, -4.459], [-1.278, 4.517, -3.194], [-1.278, 0.903, -3.194], [-6.387, 4.517, -3.194], [-6.387, 0.903, -3.194], [-3.832, 4.517, -3.194], [-3.832, 0.903, -3.194], [0.0, 0.0, -3.194], [0.0, 3.613, -3.194], [-5.11, 0.0, -3.194], [-5.11, 3.613, -3.194], [-2.555, 0.0, -3.194], [-2.555, 3.613, -3.194], [0.0, 6.323, -1.916], [0.0, 2.71, -1.916], [-5.11, 6.323, -1.916], [-5.11, 2.71, -1.916], [-2.555, 6.323, -1.916], [-2.555, 2.71, -1.916], [-6.387, 1.807, -1.916], [-6.387, 5.42, -1.916], [-3.832, 1.807, -1.916], [-3.832, 5.42, -1.916], [-1.278, 1.807, -1.916], [-1.278, 5.42, -1.916], [-6.387, 0.903, -0.639], [-6.387, 4.517, -0.639], [-3.832, 0.903, -0.639], [-3.832, 4.517, -0.639], [-1.278, 0.903, -0.639], [-1.278, 4.517, -0.639], [-5.11, 3.613, -0.639], [-5.11, 7.227, -0.639], [-2.555, 3.613, -0.639], [-2.555, 7.227, -0.639], [0.0, 3.613, -0.639], [0.0, 7.227, -0.639], [-5.11, 2.71, 0.639], [-5.11, 6.323, 0.639], [-2.555, 2.71, 0.639], [-2.555, 6.323, 0.639], [-7.665, 2.71, 0.639], [-7.665, 6.323, 0.639], [-3.832, 5.42, 0.639], [-3.832, 1.807, 0.639], [-1.278, 5.42, 0.639], [-1.278, 1.807, 0.639], [-6.387, 5.42, 0.639], [-6.387, 1.807, 0.639], [-3.832, 4.517, 1.916], [-3.832, 0.903, 1.916], [-1.278, 4.517, 1.916], [-1.278, 0.903, 1.916], [-6.387, 4.517, 1.916], [-6.387, 0.903, 1.916], [-2.555, 0.0, 1.916], [-2.555, 3.613, 1.916], [0.0, 0.0, 1.916], [0.0, 3.613, 1.916], [-5.11, 0.0, 1.916], [-5.11, 3.613, 1.916], [-2.555, 6.323, 3.194], [-2.555, 2.71, 3.194], [0.0, 6.323, 3.194], [0.0, 2.71, 3.194], [-5.11, 6.323, 3.194], [-5.11, 2.71, 3.194], [-1.278, 1.807, 3.194], [-1.278, 5.42, 3.194], [-6.387, 1.807, 3.194], [-6.387, 5.42, 3.194], [-3.832, 1.807, 3.194], [-3.832, 5.42, 3.194], [-7.666, 3.611, 4.456], [-0.001, 0.002, 4.451], [-2.554, 3.611, 4.458], [-5.113, -0.001, 4.464], [-5.107, 3.613, 4.46], [-1.282, 4.52, 4.468], [-3.83, 4.521, 4.478], [-2.555, -0.005, 4.463], [-1.284, 0.901, 4.467], [-3.832, 0.899, 4.473], [-6.388, 0.904, 4.467], [-6.385, 4.517, 4.469], [-7.667, 2.7, 5.744], [0.002, 6.321, 5.739], [-6.384, 1.801, 5.728], [-1.276, 5.418, 5.731], [-1.278, 1.794, 5.732], [-2.563, 6.311, 5.755], [-6.389, 5.414, 5.732], [-2.559, 2.7, 5.753], [-3.836, 5.42, 5.74], [-3.834, 1.801, 5.734], [-5.11, 6.313, 5.757], [-5.104, 2.704, 5.756], [0.002, 3.601, 6.984], [0.002, -0.014, 6.986], [-2.552, -0.006, 6.996], [-5.111, 3.616, 6.997], [-5.109, -0.007, 7.001], [-2.552, 3.606, 7.002], [-1.282, 0.877, 7.017], [-6.38, 0.887, 7.023], [-6.384, 4.499, 7.018], [-1.282, 4.499, 7.019], [-3.832, 0.895, 7.034], [-3.828, 4.514, 7.039], [0.001, 2.658, 8.274], [-0.0, 6.268, 8.278], [-1.266, 1.784, 8.285], [-6.398, 1.791, 8.293], [-6.4, 5.398, 8.286], [-1.268, 5.399, 8.291], [-3.829, 1.816, 8.31], [-3.834, 5.426, 8.315], [-5.117, 2.684, 8.343], [-2.55, 6.289, 8.34], [-2.545, 2.683, 8.353], [-5.12, 6.289, 8.351], [0.001, 0.033, 9.403], [0.002, 3.65, 9.399], [-5.123, 3.742, 9.423], [-2.54, 0.125, 9.42], [-5.134, 0.129, 9.423], [-2.53, 3.747, 9.426], [-1.248, 0.846, 9.542], [-6.412, 4.466, 9.543], [-6.42, 0.854, 9.546], [-1.243, 4.47, 9.548], [-3.836, 0.852, 9.582], [-3.829, 4.47, 9.587], [-0.002, 1.199, 11.484], [0.003, 4.812, 11.485], [-3.834, 1.152, 11.763], [-3.833, 4.765, 11.766], [-1.933, 6.584, 12.247], [-5.732, 6.585, 12.249], [-5.732, 2.97, 12.249], [-1.933, 2.972, 12.248], [-0.0, 6.596, 13.725], [-0.0, 2.982, 13.726], [-3.833, 6.586, 13.86], [-3.833, 2.972, 13.86], [-1.89, 1.168, 14.542], [-1.89, 4.782, 14.542], [-5.777, 1.168, 14.542], [-5.777, 4.782, 14.542], [-3.835, 1.172, 16.595], [-3.835, 4.786, 16.595], [-0.003, 1.175, 16.607], [-0.003, 4.788, 16.608], [-5.754, 2.979, 16.638], [-5.754, 6.593, 16.638], [-1.91, 2.979, 16.639], [-1.91, 6.593, 16.639], [-3.834, 2.977, 18.692], [-3.834, 6.59, 18.692], [0.003, 2.977, 18.711], [0.003, 6.59, 18.711], [-5.747, 1.17, 19.458], [-5.747, 4.784, 19.458], [-1.915, 1.17, 19.452], [-1.915, 4.784, 19.452], [-3.829, 1.172, 20.952], [-3.829, 4.785, 20.952], [-7.661, 1.172, 20.958], [-7.661, 4.785, 20.958], [-5.743, 6.592, 21.718], [-5.743, 2.978, 21.718], [-1.914, 6.592, 21.7], [-1.914, 2.978, 21.7], [-3.826, 6.592, 23.772], [-3.826, 2.979, 23.772], [-0.003, 6.592, 23.771], [-0.003, 2.979, 23.771], [-5.743, 1.172, 23.814], [-5.743, 4.785, 23.814], [-1.911, 1.174, 23.802], [-1.911, 4.788, 23.802]]}, "structure_relaxed_in_r2scan": {"lattice_angstrom": [[0.0, 7.227, 0.0], [-7.665, 0.0, 0.0], [-3.101, 1.795, 40.56]], "species": ["Hf", "Hf", "Hf", "Hf", "Si", "Si", "Si", "Si", "Si", "Si", "Si", "Si", "Hf", "Hf", "Hf", "Hf", "N", "N", "N", "N", "N", "N", "B", "B", "B", "B", "B", "B", "N", "N", "N", "N", "B", "B", "B", "B", "B", "B", "N", "N", "N", "N", "N", "N", "N", "N", "B", "B", "B", "B", "B", "B", "N", "B", "B", "N", "N", "B", "B", "B", "N", "B", "N", "N", "N", "N", "N", "N", "B", "B", "B", "N", "N", "B", "B", "B", "N", "N", "N", "N", "N", "N", "B", "B", "B", "B", "B", "B", "N", "N", "N", "N", "N", "N", "B", "B", "B", "B", "B", "B", "N", "N", "N", "N", "N", "N", "B", "B", "B", "B", "B", "B", "N", "N", "N", "N", "N", "N", "B", "B", "B", "B", "B", "B", "N", "N", "N", "N", "N", "N", "B", "B", "B", "B", "B", "B", "N", "N", "N", "N", "N", "N", "B", "B", "B", "B", "B", "B", "B", "B", "B", "B", "B", "N", "N", "B", "N", "N", "N", "N", "N", "N", "B", "B", "B", "N", "B", "N", "B", "B", "N", "N", "B", "B", "B", "B", "B", "B", "N", "N", "N", "N", "N", "N", "N", "N", "B", "B", "B", "B", "B", "B", "N", "N", "N", "N", "B", "B", "B", "B", "B", "B", "N", "N", "N", "N", "N", "N", "Hf", "Hf", "Hf", "Hf", "Si", "Si", "Si", "Si", "Si", "Si", "Si", "Si", "Hf", "Hf", "Hf", "Hf", "Si", "Si", "Si", "Si", "Si", "Si", "Si", "Si", "Hf", "Hf", "Hf", "Hf", "Si", "Si", "Si", "Si", "Si", "Si", "Si", "Si", "Hf", "Hf", "Hf", "Hf", "Si", "Si", "Si", "Si", "Si", "Si", "Si", "Si"], "cartesian_positions_angstrom": [[-4.521, 3.108, -14.594], [-4.521, 6.722, -14.594], [-0.685, 3.109, -14.589], [-0.685, 6.722, -14.589], [-2.603, 1.301, -13.766], [-2.603, 4.914, -13.766], [-6.43, 1.312, -13.747], [-6.43, 4.925, -13.747], [-4.526, 1.28, -12.183], [-0.658, 1.279, -12.189], [-0.658, 4.892, -12.189], [-4.526, 4.893, -12.182], [-2.598, 6.688, -11.669], [-2.597, 3.074, -11.668], [-6.416, 3.118, -11.48], [-6.416, 6.731, -11.479], [-2.553, 2.716, -9.515], [-2.554, 6.331, -9.516], [-5.14, 2.671, -9.545], [-7.635, 2.673, -9.541], [-5.14, 6.284, -9.545], [-7.636, 6.286, -9.541], [-1.266, 5.566, -9.446], [-3.844, 1.941, -9.462], [-3.843, 5.555, -9.463], [-1.264, 1.951, -9.446], [-6.386, 1.808, -9.482], [-6.386, 5.422, -9.482], [-1.272, 4.52, -8.328], [-3.835, 0.905, -8.329], [-3.838, 4.52, -8.329], [-1.271, 0.908, -8.327], [-2.556, 3.656, -8.305], [-2.554, 0.041, -8.304], [-5.119, 3.606, -8.32], [-7.654, 3.61, -8.318], [-5.118, -0.006, -8.32], [-7.654, -0.005, -8.317], [-6.386, 4.481, -8.287], [-6.386, 0.866, -8.289], [-2.554, 2.72, -7.02], [-2.555, 6.334, -7.018], [-5.106, 6.322, -7.016], [-0.001, 6.322, -7.015], [-5.11, 2.709, -7.015], [0.0, 2.711, -7.016], [-3.834, 5.431, -7.016], [-1.276, 5.434, -7.015], [-3.835, 1.82, -7.018], [-1.274, 1.82, -7.012], [-6.387, 1.801, -7.011], [-6.386, 5.417, -7.01], [-3.831, 4.517, -5.748], [-2.556, 0.003, -5.745], [-2.554, 3.616, -5.747], [-3.832, 0.906, -5.75], [-1.278, 0.902, -5.748], [-5.109, -0.001, -5.744], [-5.11, 3.612, -5.743], [-0.001, 3.612, -5.743], [-1.279, 4.519, -5.749], [-7.663, -0.001, -5.744], [-6.386, 0.9, -5.738], [-6.388, 4.512, -5.74], [-2.554, 2.712, -4.471], [-2.554, 6.323, -4.47], [-5.106, 2.709, -4.467], [-5.109, 6.323, -4.467], [-3.833, 5.421, -4.469], [-3.831, 1.808, -4.469], [-1.278, 1.807, -4.469], [-0.002, 2.709, -4.467], [-0.002, 6.324, -4.467], [-6.388, 5.422, -4.467], [-1.276, 5.421, -4.469], [-6.386, 1.809, -4.466], [-1.278, 4.517, -3.194], [-1.278, 0.903, -3.194], [-6.387, 4.517, -3.194], [-6.387, 0.903, -3.194], [-3.832, 4.517, -3.194], [-3.832, 0.903, -3.194], [0.0, 0.0, -3.194], [0.0, 3.613, -3.194], [-5.11, 0.0, -3.194], [-5.11, 3.613, -3.194], [-2.555, 0.0, -3.194], [-2.555, 3.613, -3.194], [0.0, 6.323, -1.916], [0.0, 2.71, -1.916], [-5.11, 6.323, -1.916], [-5.11, 2.71, -1.916], [-2.555, 6.323, -1.916], [-2.555, 2.71, -1.916], [-6.387, 1.807, -1.916], [-6.387, 5.42, -1.916], [-3.832, 1.807, -1.916], [-3.832, 5.42, -1.916], [-1.278, 1.807, -1.916], [-1.278, 5.42, -1.916], [-6.387, 0.903, -0.639], [-6.387, 4.517, -0.639], [-3.832, 0.903, -0.639], [-3.832, 4.517, -0.639], [-1.278, 0.903, -0.639], [-1.278, 4.517, -0.639], [-5.11, 3.613, -0.639], [-5.11, 7.227, -0.639], [-2.555, 3.613, -0.639], [-2.555, 7.227, -0.639], [0.0, 3.613, -0.639], [0.0, 7.227, -0.639], [-5.11, 2.71, 0.639], [-5.11, 6.323, 0.639], [-2.555, 2.71, 0.639], [-2.555, 6.323, 0.639], [-7.665, 2.71, 0.639], [-7.665, 6.323, 0.639], [-3.832, 5.42, 0.639], [-3.832, 1.807, 0.639], [-1.278, 5.42, 0.639], [-1.278, 1.807, 0.639], [-6.387, 5.42, 0.639], [-6.387, 1.807, 0.639], [-3.832, 4.517, 1.916], [-3.832, 0.903, 1.916], [-1.278, 4.517, 1.916], [-1.278, 0.903, 1.916], [-6.387, 4.517, 1.916], [-6.387, 0.903, 1.916], [-2.555, 0.0, 1.916], [-2.555, 3.613, 1.916], [0.0, 0.0, 1.916], [0.0, 3.613, 1.916], [-5.11, 0.0, 1.916], [-5.11, 3.613, 1.916], [-2.555, 6.323, 3.194], [-2.555, 2.71, 3.194], [0.0, 6.323, 3.194], [0.0, 2.71, 3.194], [-5.11, 6.323, 3.194], [-5.11, 2.71, 3.194], [-1.278, 1.807, 3.194], [-1.278, 5.42, 3.194], [-6.387, 1.807, 3.194], [-6.387, 5.42, 3.194], [-3.832, 1.807, 3.194], [-3.832, 5.42, 3.194], [-7.665, 3.613, 4.468], [0.001, 0.001, 4.468], [-2.555, 3.615, 4.469], [-5.11, 0.001, 4.469], [-5.109, 3.613, 4.47], [-1.278, 4.516, 4.467], [-3.833, 4.518, 4.47], [-2.555, 0.0, 4.47], [-1.278, 0.902, 4.467], [-3.832, 0.904, 4.47], [-6.385, 0.904, 4.468], [-6.386, 4.515, 4.466], [-7.67, 2.704, 5.74], [0.0, 6.318, 5.74], [-6.392, 1.804, 5.745], [-1.278, 5.417, 5.745], [-1.282, 1.802, 5.745], [-2.556, 6.323, 5.75], [-6.387, 5.417, 5.743], [-2.557, 2.712, 5.749], [-3.833, 5.421, 5.748], [-3.833, 1.81, 5.746], [-5.109, 6.324, 5.749], [-5.112, 2.708, 5.749], [0.001, 3.603, 7.014], [0.0, -0.011, 7.015], [-2.554, 0.01, 7.018], [-5.112, 3.621, 7.016], [-5.112, 0.011, 7.016], [-2.553, 3.622, 7.019], [-1.278, 0.897, 7.016], [-6.388, 0.899, 7.015], [-6.386, 4.512, 7.013], [-1.277, 4.51, 7.014], [-3.833, 0.914, 7.019], [-3.834, 4.524, 7.02], [-0.004, 2.666, 8.291], [0.0, 6.28, 8.292], [-1.271, 1.793, 8.322], [-6.4, 1.796, 8.319], [-6.396, 5.41, 8.317], [-1.267, 5.406, 8.32], [-3.832, 1.842, 8.309], [-3.83, 5.457, 8.307], [-5.116, 2.705, 8.329], [-2.547, 6.321, 8.329], [-2.552, 2.707, 8.33], [-5.113, 6.322, 8.329], [-0.001, -0.003, 9.483], [-0.001, 3.609, 9.483], [-5.123, 3.748, 9.45], [-2.544, 0.128, 9.463], [-5.122, 0.137, 9.451], [-2.543, 3.742, 9.463], [-1.249, 0.858, 9.548], [-6.416, 4.473, 9.542], [-6.416, 0.86, 9.544], [-1.248, 4.471, 9.546], [-3.833, 0.902, 9.518], [-3.834, 4.515, 9.516], [0.022, 1.304, 11.482], [0.022, 4.917, 11.481], [-3.8, 1.259, 11.67], [-3.8, 4.872, 11.669], [-1.87, 6.692, 12.183], [-5.739, 6.692, 12.188], [-5.739, 3.078, 12.189], [-1.871, 3.079, 12.184], [0.032, 6.721, 13.748], [0.032, 3.108, 13.748], [-3.796, 6.71, 13.766], [-3.796, 3.097, 13.767], [-1.878, 1.29, 14.592], [-1.878, 4.904, 14.592], [-5.715, 1.291, 14.589], [-5.715, 4.904, 14.589], [-3.795, 1.292, 16.659], [-3.795, 4.906, 16.658], [0.037, 1.29, 16.651], [0.037, 4.904, 16.651], [-5.712, 3.1, 16.688], [-5.712, 6.713, 16.688], [-1.88, 3.099, 16.695], [-1.88, 6.712, 16.695], [-3.797, 3.099, 18.776], [-3.797, 6.712, 18.776], [0.036, 3.101, 18.776], [0.036, 6.714, 18.776], [-5.707, 1.292, 19.517], [-5.707, 4.906, 19.517], [-1.88, 1.294, 19.524], [-1.88, 4.908, 19.524], [-3.794, 1.292, 21.042], [-3.794, 4.905, 21.042], [-7.621, 1.294, 21.035], [-7.621, 4.907, 21.035], [-5.704, 6.711, 21.784], [-5.704, 3.098, 21.784], [-1.873, 6.713, 21.784], [-1.873, 3.1, 21.784], [-3.789, 6.713, 23.872], [-3.789, 3.1, 23.872], [0.044, 6.711, 23.864], [0.044, 3.098, 23.864], [-5.706, 1.291, 23.902], [-5.706, 4.904, 23.902], [-1.873, 1.289, 23.909], [-1.873, 4.902, 23.909]]}}], "notes_on_the_results": {"notes": ["the search could add or remove atoms at the chemical potentials given, as if from a reservoir, and the interface energy includes what that gained; had the two crystals been their only source, with pure elements left over, the same cells would give 3.17 J/m², or less if those elements reacted in turn"]}, "run_times": ["structure search with the learned potential PET-MAD, 4 runs (168 to 256 atoms): 818 to 1,185 s each on 16 vCPUs (AMD EPYC, Intel Xeon).", "r²SCAN relaxation in our DFT code, 2 runs (256 atoms): 496 to 675 s each on 16 vCPUs (Intel Xeon).", "r²SCAN single point in our DFT code (256 atoms): 1,842 s on 16 vCPUs (Intel Xeon).", "r²SCAN single point in our DFT code (256 atoms): 242 s on 16 vCPUs (Intel Xeon)."]}